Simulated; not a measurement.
{"formula": "Rh2MoO6", "space_group": "P4_2/mnm", "property": "phonon-limited electrical resistivity", "method": {"name": "An attempt at harmonic phonons and their coupling to the electrons by linear response in r²SCAN, without spin–orbit coupling", "program": "dft", "known_error": "In our tests, several metals that have been made had an imaginary phonon in PBEsol, and of the 48 that didn't, three had one in r²SCAN."}, "structure": {"cell": {"a": 4.61, "c": 9.07}, "sites": [["Rh", "4e", 0, 0, 0.3314], ["Mo", "2a", 0, 0, 0], ["O", "4f", 0.3019, 0.3019, 0], ["O", "8j", 0.3033, 0.3033, 0.3435]], "relaxed_in": "r²SCAN", "starting_structure": "a measured one from the Crystallography Open Database"}, "values": {"resistivity_300K_microohm_cm": null}, "ground_state": {"method": "r²SCAN", "program": "dft", "energy_above_hull_meV_per_atom": 0, "magnetic_order": "none"}, "notes_on_the_results": {"notes": ["No value is given. In r²SCAN it has an imaginary harmonic phonon, of 13.5i meV at q = (0.5, 0, 0) in the reciprocal axes of the cell that is given. The crystal may distort, or be held by its atoms' own motion, or the functional may be wrong. Over the two modes of that frequency, O has 69% of the atoms' mean square displacement, Mo 17% and Rh 14%. That displacement is 68% in the plane of a and b and 32% along c. Of the mean square motion between O and its nearest neighbours (Rh and Mo), 9% is along the bonds and the rest across them."]}, "run_times": {"this_property": ["r²SCAN single point, 2 runs (18 atoms): 8 s (75 k-points) and 22 s (486 k-points) on 4 vCPUs (AMD EPYC).", "r²SCAN relaxation (18 atoms, 192 k-points, 2 steps): 9 s on 16 vCPUs (AMD EPYC).", "r²SCAN DFPT electron–phonon coupling with its ground state, Boltzmann resistivity and Eliashberg equations, stopped early after an imaginary phonon (18 atoms, 216 k-points, 8-point q-mesh): 4.6 min on 60 vCPUs (AMD EPYC).", "Together these used 4.6 vCPU-hours."]}}